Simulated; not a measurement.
{"formula": "LaSc2Ir9", "space_group": "R-3m", "property": "band gap", "method": {"name": "HSE06, without phonons or spin–orbit coupling", "program": "dft", "known_error": "In our tests HSE06 closed several narrow gaps, of up to 0.3 eV, and an optical one of 0.75 eV. A zero can also be false where the real crystal has a lower symmetry."}, "values": {"band_gap_eV": 0.0, "band_gap_with_spin_orbit_eV": null}, "structure": {"cell": {"a": 5.262, "c": 25.744}, "sites": [["La", "3a", 0, 0, 0], ["Sc", "6c", 0, 0, 0.1401], ["Ir", "3b", 0, 0, 0.5], ["Ir", "6c", 0, 0, 0.3343], ["Ir", "18h", 0.1648, 0.8352, 0.2485]], "relaxed_in": "r²SCAN", "starting_structure": "a calculated one from the Alexandria database"}, "ground_state": {"method": "r²SCAN", "program": "dft", "energy_above_hull_meV_per_atom": 66, "band_gap_eV": 0.0, "band_gap_with_spin_orbit_eV": 0.0, "magnetic_order": "none"}, "notes_on_the_results": {"notes": ["HSE06 with spin–orbit coupling wasn't run, since so plain a metal would have no gap with it either."]}, "run_times": {"this_property": ["HSE06 single point with band energies (12 atoms, 108 k-points, bands at 9 k-points): 77 s on 16 vCPUs (Intel Xeon)."]}}